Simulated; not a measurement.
{"material": "amorphous SiO₂/largely crystalline HfO₂ with an oxide layer of 75% Ta and 25% Mo", "family": "dipole layers between amorphous silica and largely crystalline hafnia", "design": {"dopant": "Mo", "codopant": "Ta", "share": 75}, "added_cations_1e14_per_cm2": {"Mo": 1.81, "Ta": 5.44}, "method": "Learned potentials made this structure. NEP89 quenched the two films, and PET-MAD relaxed them, and then, with every mass set to 25 u, melted the middle of the stack at 5000 K, held it at 3200 K for 4.5 ps, cooled it to 1400 K in 9 ps and then to 100 K, and relaxed it. r²SCAN at 500 eV (PAW, Γ point, dipole correction) then relaxed it for up to 12 steps, towards 0.12 eV/Å. Atoms tagged 0 stayed where the potentials put them, and those tagged 2 moved as one body. The undoped stacks' and crystalline oxides' values were calculated beforehand in the DFT code, with the same PAW files. A threshold shift is the vacuum step of a blank, which is the same stack with a layer of HfO₂, less this stack's.", "check_against_measurements": "This method missed its check: for six elements, differences between mean shifts were 0.32 V off, where 0.25 was allowed and predicting no change gives 0.44. That supports a large change's direction, and not its size. The other quantities are unchecked. No measured shift was compared for Mo.", "limits": "There is no silicon channel, gate metal or fixed charge, and the layer was put at the interface by hand. The potentials have no explicit long-range electrostatics. PET-MAD's energies favour large dipoles more than r²SCAN's do, so it probably exaggerates differences between layers. The slab's free faces can set its gap. The melt's height is fixed by an assumed volume for each oxide, which the added thickness mostly repeats.", "note": "This is one small glass. Its step scatters from glass to glass by 0.6 to 1.2 V, depending on the layer, so only the mean of many is a prediction. A state's shares are as the DFT code divides it among the atoms, and another division would give other shares.", "zero_of_the_shifts": "The blank only adds HfO₂ to HfO₂, which should shift nothing, yet its vacuum step lies 0.26 ± 0.05 V from that of the stack with no layer, for an unknown cause. So the zero of these shifts is unsure by about that much, and those from the blank were mostly more negative than the measured ones.", "threshold_shift_of_all_cells_V": {"mean": -0.332, "standard_error": 0.071, "cells": 123, "mean_from_the_stack_with_no_layer": -0.061}, "r2SCAN": {"vacuum_step_hafnia_less_silica_eV": -1.73, "slab_gap_eV": 3.018, "highest_filled_state_shares": {"O": 0.95, "Si": 0.0, "Hf": 0.04, "Ta": 0.01, "Mo": 0.0}, "lowest_empty_state_shares": {"O": 0.36, "Si": 0.01, "Hf": 0.03, "Ta": 0.03, "Mo": 0.58}, "threshold_shift_V": 0.754, "largest_force_left_eV_per_angstrom": 0.103, "dopants": {"Mo": {"effective_coordination_number": 4.14, "oxygen_bond_angstrom": 1.798, "share_of_its_oxygens_on_Si": 0.11, "share_of_its_oxygens_on_Hf": 0.44}, "Ta": {"effective_coordination_number": 4.71, "oxygen_bond_angstrom": 1.926, "share_of_its_oxygens_on_Si": 0.22, "share_of_its_oxygens_on_Hf": 0.35}}, "Si_O_Si_bridges": 45, "oxygens_on_one_Si": 6, "O_O_bonds": 0}, "structure_from_the_learned_potentials": {"cell_angstrom": [10.5, 10.5, 30.0], "elements": "O O O O O O Si O Si Si Si O O O O O Si Si Si O O O O O O Si Si Si O O O Si O O O O Si O O O O Si O O O O Si Si O O Si Si O O Si O O O O O Si Si Si Si O O O Si O O O Si O O Hf O O Hf O Hf O O O Hf O Hf O O O O Hf O Hf Hf Hf Hf O O O O O O Hf O O O Hf O Hf O O O O Hf O O Hf Hf O O O Hf O O Hf O Hf O O O Hf Hf O O O Hf Hf O O O O Hf O O Ta O O Ta O O O O Mo O Mo O O Ta O O O O Ta O O O O O Ta O O Ta O", "tags": "10111001101101000101001001100010000101111001000010001111001111100101010121112212222122111221211121121122211112112222121221122112211122122111222111111111111111111111111111111", "positions_angstrom": [[7.997, 2.415, 10.074], [5.072, 6.774, 6.473], [5.78, 5.765, 9.801], [8.21, 4.288, 11.844], [10.339, 8.591, 11.772], [7.881, 7.636, 6.136], [1.552, 8.604, 6.478], [6.128, 8.34, 10.626], [4.16, 5.614, 9.796], [4.148, 9.952, 6.311], [6.823, 9.78, 10.831], [3.676, 7.083, 10.35], [2.979, 3.093, 6.38], [3.966, 1.92, 12.374], [3.766, 5.393, 8.203], [9.77, 1.144, 8.568], [4.413, 2.364, 6.612], [3.509, 7.788, 11.818], [8.202, 1.289, 8.971], [3.691, 4.387, 10.809], [1.189, 4.68, 7.962], [5.832, 3.13, 6.304], [9.718, 0.571, 12.484], [2.469, 7.542, 7.343], [9.342, 5.638, 5.414], [0.598, 7.206, 11.45], [4.218, 0.439, 11.624], [9.357, 4.074, 5.861], [6.7, 7.83, 8.327], [0.802, 9.751, 7.342], [0.913, 6.761, 9.891], [0.252, 5.694, 8.823], [4.373, 0.968, 5.763], [9.897, 6.681, 7.822], [2.63, 5.498, 5.88], [8.106, 6.612, 10.397], [3.447, 0.871, 8.765], [7.515, 1.864, 12.723], [0.676, 10.293, 10.205], [5.897, 3.275, 11.245], [10.117, 6.046, 12.021], [7.42, 2.819, 6.583], [1.883, 1.278, 8.581], [4.641, 4.363, 13.312], [0.444, 3.66, 5.773], [4.423, 2.023, 8.2], [1.805, 4.212, 6.505], [0.62, 0.262, 8.581], [5.755, 0.436, 11.169], [3.784, 10.035, 7.903], [9.432, 7.019, 6.282], [6.34, 7.835, 6.75], [3.88, 9.376, 12.041], [9.798, 4.759, 9.743], [6.7, 7.09, 9.768], [1.994, 7.414, 12.234], [8.34, 2.939, 5.175], [7.462, 1.465, 7.517], [3.147, 5.662, 15.001], [3.382, 0.606, 10.306], [4.486, 3.462, 11.955], [9.014, 5.399, 11.016], [4.438, 5.807, 14.028], [3.541, 6.37, 6.928], [8.438, 3.956, 7.259], [7.7, 10.35, 9.594], [2.795, 9.296, 5.605], [7.431, 2.91, 11.507], [5.598, 9.187, 6.185], [7.623, 9.552, 12.193], [0.24, 7.899, 5.739], [0.366, 10.128, 11.818], [7.862, 3.057, 22.806], [9.039, 6.441, 19.082], [0.025, 4.956, 19.582], [6.523, 4.764, 20.88], [7.861, 10.058, 22.807], [4.023, 1.303, 23.304], [8.874, 10.078, 19.262], [1.358, 6.552, 24.399], [7.905, 1.305, 24.764], [10.39, 6.554, 23.005], [10.389, 3.054, 23.007], [7.789, 3.078, 20.644], [2.652, 4.803, 24.775], [1.358, 3.052, 24.399], [3.48, 9.16, 14.793], [4.16, 6.527, 19.378], [6.605, 6.154, 18.688], [7.905, 4.805, 24.762], [6.612, 3.052, 24.393], [7.6, 3.861, 16.13], [9.275, 4.804, 23.291], [10.234, 1.133, 19.488], [2.607, 3.065, 20.62], [7.537, 10.24, 20.748], [0.212, 1.303, 24.82], [9.032, 5.01, 21.158], [4.379, 4.928, 17.333], [5.466, 1.302, 24.825], [9.06, 1.192, 21.217], [2.058, 4.714, 18.848], [1.358, 10.052, 24.4], [0.211, 4.804, 24.821], [2.612, 6.556, 22.818], [3.891, 10.189, 19.04], [5.234, 4.657, 19.256], [3.941, 4.643, 21.07], [2.656, 10.301, 20.706], [10.388, 10.052, 23.008], [9.658, 3.085, 19.759], [5.202, 8.552, 17.12], [5.136, 10.053, 23.012], [6.612, 6.552, 24.393], [2.653, 1.306, 24.776], [5.465, 8.302, 24.824], [2.627, 6.284, 20.699], [9.275, 1.303, 23.292], [8.909, 8.212, 21.154], [2.61, 3.057, 22.816], [7.863, 6.557, 22.806], [7.64, 6.495, 20.618], [10.36, 8.226, 17.522], [2.653, 8.305, 24.773], [4.025, 8.302, 23.302], [3.49, 8.361, 21.005], [8.049, 5.312, 17.385], [5.465, 4.803, 24.824], [7.904, 8.304, 24.761], [7.739, 1.196, 15.257], [10.098, 8.351, 19.463], [4.864, 8.365, 19.088], [0.211, 8.302, 24.821], [5.136, 3.053, 23.012], [9.878, 4.451, 17.583], [6.612, 10.052, 24.394], [9.276, 8.303, 23.291], [6.621, 1.442, 20.604], [3.772, 1.383, 21.25], [6.44, 8.489, 20.282], [5.137, 6.552, 23.01], [4.023, 4.802, 23.303], [2.61, 10.059, 22.817], [0.94, 9.801, 19.74], [1.923, 10.427, 14.922], [4.403, 6.96, 12.878], [9.118, 1.797, 17.503], [8.135, 0.225, 13.554], [3.144, 0.702, 16.392], [0.9, 6.941, 20.039], [1.326, 4.613, 21.15], [8.045, 9.326, 16.859], [2.722, 5.308, 16.831], [7.012, 3.537, 18.656], [9.257, 8.465, 16.094], [6.35, 9.611, 14.481], [1.56, 10.387, 12.988], [5.16, 8.494, 15.253], [5.28, 2.462, 16.448], [2.23, 6.87, 17.248], [1.329, 1.513, 20.719], [1.171, 1.912, 18.128], [0.244, 2.647, 16.766], [9.105, 9.284, 14.449], [0.714, 1.506, 15.346], [6.194, 0.738, 17.909], [1.529, 4.004, 16.266], [4.044, 2.753, 18.971], [7.204, 2.108, 16.769], [8.56, 6.777, 16.044], [0.779, 9.259, 15.569], [4.4, 1.337, 17.678], [5.531, 6.593, 14.983]]}, "structure_after_r2SCAN": {"cell_angstrom": [10.5, 10.5, 30.0], "elements": "O O O O O O Si O Si Si Si O O O O O Si Si Si O O O O O O Si Si Si O O O Si O O O O Si O O O O Si O O O O Si Si O O Si Si O O Si O O O O O Si Si Si Si O O O Si O O O Si O O Hf O O Hf O Hf O O O Hf O Hf O O O O Hf O Hf Hf Hf Hf O O O O O O Hf O O O Hf O Hf O O O O Hf O O Hf Hf O O O Hf O O Hf O Hf O O O Hf Hf O O O Hf Hf O O O O Hf O O Ta O O Ta O O O O Mo O Mo O O Ta O O O O Ta O O O O O Ta O O Ta O", "tags": "10111001101101000101001001100010000101111001000010001111001111100101010121112212222122111221211121121122211112112222121221122112211122122111222111111111111111111111111111111", "positions_angstrom": [[8.095, 2.442, 10.055], [5.072, 6.774, 6.473], [5.849, 5.714, 9.773], [8.197, 4.319, 11.839], [10.683, 8.568, 11.843], [7.881, 7.636, 6.136], [1.552, 8.604, 6.478], [6.156, 8.307, 10.646], [4.23, 5.531, 9.767], [4.148, 9.952, 6.311], [6.875, 9.735, 10.863], [3.738, 6.992, 10.298], [2.979, 3.093, 6.38], [4.004, 1.863, 12.432], [3.766, 5.393, 8.203], [9.77, 1.144, 8.568], [4.413, 2.364, 6.612], [3.6, 7.667, 11.768], [8.202, 1.289, 8.971], [3.784, 4.292, 10.77], [1.189, 4.68, 7.962], [5.832, 3.13, 6.304], [10.003, 0.582, 12.437], [2.469, 7.542, 7.343], [9.342, 5.638, 5.414], [0.738, 7.109, 11.48], [4.227, 0.359, 11.671], [9.357, 4.074, 5.861], [6.7, 7.83, 8.327], [0.802, 9.751, 7.342], [0.964, 6.721, 9.894], [0.252, 5.694, 8.823], [4.373, 0.968, 5.763], [9.897, 6.681, 7.822], [2.63, 5.498, 5.88], [8.144, 6.64, 10.397], [3.447, 0.871, 8.765], [7.728, 1.815, 12.673], [0.762, 10.235, 10.148], [5.96, 3.103, 11.225], [10.144, 6.046, 12.032], [7.42, 2.819, 6.583], [1.883, 1.278, 8.581], [4.792, 4.326, 13.234], [0.444, 3.66, 5.773], [4.423, 2.023, 8.2], [1.805, 4.212, 6.505], [0.62, 0.262, 8.581], [5.816, 0.28, 11.485], [3.784, 10.035, 7.903], [9.432, 7.019, 6.282], [6.34, 7.835, 6.75], [3.828, 9.262, 11.856], [9.8, 4.769, 9.75], [6.727, 7.076, 9.762], [2.159, 7.104, 12.261], [8.34, 2.939, 5.175], [7.462, 1.465, 7.517], [3.552, 5.895, 14.945], [3.533, 0.687, 10.303], [4.559, 3.365, 11.928], [9.029, 5.422, 11.023], [4.782, 5.798, 13.898], [3.541, 6.37, 6.928], [8.438, 3.956, 7.259], [7.564, 10.404, 9.557], [2.795, 9.296, 5.605], [7.522, 2.888, 11.495], [5.598, 9.187, 6.185], [7.972, 9.493, 11.988], [0.24, 7.899, 5.739], [0.626, 10.121, 11.775], [8.427, 2.969, 22.531], [9.559, 6.378, 18.834], [0.535, 4.91, 19.375], [7.081, 4.695, 20.625], [8.426, 9.97, 22.532], [4.588, 1.215, 23.029], [9.452, 10.007, 18.963], [1.923, 6.464, 24.124], [8.47, 1.217, 24.489], [10.955, 6.466, 22.73], [10.954, 2.966, 22.732], [8.338, 2.987, 20.39], [3.218, 4.715, 24.5], [1.923, 2.964, 24.124], [3.84, 9.172, 14.592], [4.798, 6.424, 19.22], [7.153, 6.053, 18.4], [8.47, 4.717, 24.487], [7.178, 2.964, 24.118], [8.163, 3.768, 15.919], [9.84, 4.715, 23.016], [10.801, 1.073, 19.206], [3.149, 2.957, 20.378], [8.124, 10.137, 20.463], [0.777, 1.215, 24.544], [9.577, 4.956, 20.904], [4.917, 4.876, 17.098], [6.031, 1.214, 24.55], [9.641, 1.084, 20.936], [2.612, 4.763, 18.619], [1.924, 9.964, 24.124], [0.776, 4.716, 24.546], [3.177, 6.468, 22.543], [4.44, 10.125, 18.783], [5.789, 4.569, 19.029], [4.48, 4.537, 20.814], [3.193, 10.213, 20.428], [10.953, 9.964, 22.733], [10.209, 3.021, 19.551], [5.641, 8.458, 16.828], [5.701, 9.965, 22.737], [7.177, 6.464, 24.118], [3.218, 1.218, 24.501], [6.03, 8.214, 24.549], [3.167, 6.202, 20.427], [9.84, 1.215, 23.017], [9.466, 8.154, 20.864], [3.175, 2.969, 22.541], [8.428, 6.468, 22.531], [8.178, 6.448, 20.349], [10.886, 7.994, 17.207], [3.218, 8.217, 24.498], [4.59, 8.214, 23.027], [4.027, 8.281, 20.714], [8.576, 5.28, 17.104], [6.03, 4.714, 24.549], [8.47, 8.216, 24.486], [8.261, 1.047, 15.162], [10.663, 8.284, 19.131], [5.378, 8.282, 18.814], [0.776, 8.213, 24.546], [5.701, 2.964, 22.737], [10.415, 4.44, 17.376], [7.177, 9.963, 24.119], [9.841, 8.214, 23.016], [7.199, 1.34, 20.382], [4.324, 1.288, 20.975], [6.987, 8.411, 19.974], [5.702, 6.464, 22.735], [4.588, 4.714, 23.028], [3.175, 9.971, 22.542], [1.518, 9.737, 19.367], [2.336, 10.492, 14.761], [4.666, 6.995, 12.79], [9.722, 1.764, 17.299], [8.41, 0.159, 13.415], [3.629, 0.693, 16.217], [1.42, 6.884, 19.836], [1.872, 4.521, 20.891], [8.495, 9.117, 16.717], [3.264, 5.407, 16.77], [7.55, 3.41, 18.433], [9.703, 8.359, 15.843], [6.691, 9.574, 14.274], [1.885, 10.47, 12.839], [5.511, 8.401, 14.973], [5.846, 2.371, 16.232], [2.968, 7.009, 17.295], [1.878, 1.405, 20.483], [1.758, 2.017, 17.946], [0.822, 2.742, 16.57], [9.43, 9.156, 14.229], [1.295, 1.645, 15.12], [6.744, 0.668, 17.73], [2.093, 4.104, 16.101], [4.574, 2.706, 18.728], [7.762, 2.04, 16.64], [9.049, 6.655, 15.713], [1.096, 9.436, 15.429], [4.933, 1.276, 17.46], [6.017, 6.507, 14.717]]}, "run_times": ["melt and quench of 2 cells with the learned potential PET-MAD, 64 runs (173 atoms): 2,261 to 5,002 s each on 4 vCPUs (AMD EPYC, Intel Xeon).", "r²SCAN relaxation, 128 runs (173 atoms): 143 to 1,154 s each on 16 vCPUs (AMD EPYC, Intel Xeon).", "HSE06 single point, 4 runs (173 atoms): 465 to 1,065 s each on 16 vCPUs (AMD EPYC, Intel Xeon)."]}